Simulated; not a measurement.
{"formula": "SrScPuO6", "space_group": "P-31c", "property": "effective masses", "method": {"name": "r²SCAN without spin–orbit coupling or phonons, as the bare bands' conductivity masses, averaged over each edge's carriers at 300 K", "program": "The DFT code and BoltzTraP2 26.3.1"}, "notes": ["A carrier's mass is the harmonic mean over directions.", "The distance to the next band is the least at one k-point, among the states within 0.1 eV of the edge.", "A density-of-states mass is that of one band with both spins which would hold as many carriers.", "The moments are held in their order, which a real crystal may have lost at 300 K. Another order, even of nearly the same energy, can halve or double a heavy mass.", "In reality an actinide's 5f bands are much changed by spin–orbit coupling and by correlation, which are left out, so the figures for any edge that is made of them are only a rough guide.", "The remaining notes are on the crystal's structure and ground state.", "A partly filled 5f shell has several states in r²SCAN, and a calculation can end in one that is up to 0.1 eV per atom above the lowest, with another gap and another ranking of the magnetic orders.", "r²SCAN puts the filled 5f levels of plutonium too high and the empty ones too low, so the real gap may be much wider than r²SCAN's, as it was by 1.5 to 2 eV in our tests of three dioxides.", "With spin–orbit coupling a gap in r²SCAN is usually too narrow, so it needn't be nearer the real one than the gap without.", "r²SCAN can choose the wrong magnetic order, or give one to a crystal that really has none."], "caution": "Some of these results are doubtful; see the notes after them.", "values": {"electron_mass_mₑ": 21, "electron_masses_by_direction_mₑ": {"in the ab plane": 19, "along c": 28}, "electron_density_of_states_mass_mₑ": 13, "effective_density_of_conduction_states_at_300_K_per_cm3": 1.2e+21, "conduction_bottom_at": "M", "distance_to_the_next_conduction_band_of_its_spin_eV": 0.0, "distance_to_the_conduction_bottom_of_the_other_spin_eV": 0.15, "hole_mass_mₑ": 3.9, "hole_masses_by_direction_mₑ": {"in the ab plane": 5.9, "along c": 2.4}, "hole_density_of_states_mass_mₑ": 2.5, "effective_density_of_valence_states_at_300_K_per_cm3": 9.8e+19, "valence_top_at": "Γ", "distance_to_the_next_valence_band_of_its_spin_eV": 0.08, "distance_to_the_valence_top_of_the_other_spin_eV": 0.12}, "structure": {"cell": {"a": 5.512, "c": 10.403}, "sites": [["Sr", "2b", 0, 0, 0], ["Sc", "2c", "1/3", "2/3", 0.25], ["Pu", "2d", "2/3", "1/3", 0.25], ["O", "12i", 0.0152, 0.3773, 0.6462]], "relaxed_in": "r²SCAN", "starting_structure": "a calculated one from the Alexandria database"}, "ground_state": {"method": "r²SCAN", "program": "dft", "energy_above_hull_meV_per_atom": 55, "magnetic_order": "ferromagnetic", "kind_of_order_is_decided_in_this_method": false}, "notes_on_the_results": {"notes": ["The remaining notes are on the crystal's structure and ground state.", "The ground state's moments on plutonium are the spins alone, without the orbital moments that spin–orbit coupling brings. The real moments on plutonium, and their order, may be quite different, or they may vanish.", "The magnetic order is undecided, since the lowest states are too close to rank with confidence.", "The gap depends on the order: in r²SCAN and on the same k-points, another state, with opposed spins and no net moment, has a gap that is 0.08 eV wider."], "on_the_method": {"known_error": "We have no test on magnets or on bands as narrow as its electrons' and holes', whose masses depend strongly on the functional, and whose real carriers often hop as small polarons."}}, "run_times": {"this_property": ["r²SCAN single point with band energies, 5 runs (18 atoms, 196 k-points, spin-polarised): from 26 s (bands at 71 k-points) to 1.7 min (bands at 320 k-points) on 16 vCPUs, summing to 5.1 min.", "BoltzTraP2, band interpolation and Boltzmann transport (18 atoms, 24 bands, 220 irreducible k-points): 11 s on 4 vCPUs (AMD EPYC).", "Together these used 82 vCPU-minutes."]}}